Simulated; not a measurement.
{"formula": "La2AlSi", "space_group": "Amm2", "property": "Bader charges", "method": {"name": "r²SCAN, with Bader's analysis of the density", "program": "our DFT code", "known_error": "In our tests on over 100 crystals, our DFT code's and VASP's mean charges of an element differed by 0.01 e in the median, and by about 0.3 e at most, in perchlorates, where our DFT code's match a calculation with all the electrons."}, "notes": ["Sites are numbered by element in the order of the structure's list, and are given only where an element's atoms differ by 0.05 e or more.", "A Bader charge is not an oxidation state: in a salt it's usually smaller, and in an alloy it also counts how the atoms share the space.", "Our own script averages the atoms' charges, and gives any maximum of the density on a bond between two like atoms of a non-metal or metalloid to those atoms.", "Electrons between the atoms, as in an electride, count as an atom's unless the density has a maximum there.", "The remaining notes are on the crystal's structure and ground state.", "r²SCAN can give a metal moments that are too large, or that the real one lacks, and can choose the wrong order."], "structure": {"cell": {"a": 4.161, "b": 4.576, "c": 11.637}, "sites": [["La", "2a", 0, 0, 0], ["La", "2b", 0.5, 0, 0.2871], ["Al", "2a", 0, 0, 0.7055], ["Si", "2b", 0.5, 0, 0.5758]], "relaxed_in": "r²SCAN", "starting_structure": "a calculated one from the Alexandria database"}, "values": {"mean_charges_e": {"La": 1.2, "Al": -0.23, "Si": -2.16}, "charges_of_unlike_sites_e": {"La1": 1.25, "La2": 1.15}, "mean_basin_volumes_Å3": {"La": 26.8, "Al": 23.6, "Si": 33.5}}, "ground_state": {"method": "r²SCAN", "program": "our DFT code", "energy_above_hull_meV_per_atom": 0, "magnetic_order": "antiferromagnetic"}, "run_times": {"this_property": ["Our DFT code, r²SCAN single point with Bader charges (8 atoms, 880 k-points, spin-polarised): 1.9 min on 16 vCPUs (Intel Xeon)."]}}